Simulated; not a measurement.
{"formula": "MgHfSb", "space_group": "P4/nmm", "property": "Mössbauer parameters", "of": {"nucleus": "121Sb"}, "method": {"name": "r²SCAN", "program": "dft", "known_error": "In our tests its isomer shifts missed 16 measured ones by 0.5 mm/s on average, and its quadrupole couplings missed 83 measured ones of various elements, three of them Sb's, by 10% in the median."}, "notes": ["The parameters are for atoms at rest. Velocities are for the γ ray of 37.13 keV. The coupling is eQVzz, for the ground level's tabulated quadrupole moment Q of −543 mb (Stone, IAEA, INDC(NDS)-0833, 2021).", "The isomer shift is against InSb, from the density at the nucleus by a straight line that is fitted to the measured shifts of 16 sites. In our tests that line put InSb itself at +0.47 mm/s, and not at zero. How well it ranks similar crystals hasn't been tested.", "Spin–orbit coupling is left out, which can move the gradients at and beside Hf and Sb. In our tests it moved some heavy elements' by next to nothing, and Bi's in Bi₂Se₃ by over half."], "structure": {"origin_choice": 2, "cell": {"a": 4.293, "c": 7.395}, "sites": [["Mg", "2c", 0.25, 0.25, 0.3206], ["Hf", "2a", 0.75, 0.25, 0], ["Sb", "2c", 0.25, 0.25, 0.7116]], "relaxed_in": "r²SCAN", "starting_structure": "a calculated one from the Open Quantum Materials Database"}, "values": {"sites": {"Sb": {"isomer_shift_mm_per_s": 1.7, "quadrupole_coupling_mm_per_s": 3.01, "Vzz_1e21_V_per_m2": -6.87, "asymmetry": 0, "Vzz_axis": "along c (towards a neighbouring Mg)"}}}, "ground_state": {"method": "r²SCAN", "program": "dft", "energy_above_hull_meV_per_atom": 0, "magnetic_order": "none"}, "notes_on_the_results": {"notes": ["By Löwdin's projections, Sb's valence shell holds 1.65 s and 4.27 p electrons, of which the p orbital along the axis of Vzz holds 1.46 electrons, and the two across it 1.40 each on average. These counts move charge from anions to cations, so they compare only between sites with like neighbours, and to about 0.03 electron. In our tests an imbalance of under 0.2 electron followed the gradient poorly. In a few test crystals an s electron was worth about −19 mm/s of shift, and a p electron +1."]}, "run_times": {"this_property": ["r²SCAN single point with electric field gradients (6 atoms, 2,904 k-points): 11 s on 16 vCPUs (AMD EPYC).", "r²SCAN single point with electric field gradients (6 atoms, 1,440 k-points): 27 s on 4 vCPUs (AMD EPYC).", "r²SCAN single point (6 atoms, 640 k-points): 16 s on 4 vCPUs (AMD EPYC).", "Together these used 5.8 vCPU-minutes."]}}